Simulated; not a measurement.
{"material": "amorphous SiO₂/largely crystalline HfO₂ with an oxide layer of 75% Al and 25% Ac", "family": "dipole layers between amorphous silica and largely crystalline hafnia", "design": {"dopant": "Ac", "codopant": "Al", "share": 75}, "added_cations_1e14_per_cm2": {"Ac": 1.81, "Al": 5.44}, "method": "Learned potentials made this structure. NEP89 quenched the two films, and PET-MAD relaxed them, and then, with every mass set to 25 u, melted the middle of the stack at 5000 K, held it at 3200 K for 4.5 ps, cooled it to 1400 K in 9 ps and then to 100 K, and relaxed it. r²SCAN at 500 eV (PAW, Γ point, dipole correction) then relaxed it for up to 12 steps, towards 0.12 eV/Å. Atoms tagged 0 stayed where the potentials put them, and those tagged 2 moved as one body. The undoped stacks' and crystalline oxides' values were calculated beforehand in the DFT code, with the same PAW files. A threshold shift is the vacuum step of a blank, which is the same stack with a layer of HfO₂, less this stack's.", "check_against_measurements": "This method missed its check: for six elements, differences between mean shifts were 0.32 V off, where 0.25 was allowed and predicting no change gives 0.44. That supports a large change's direction, and not its size. The other quantities are unchecked. No measured shift was compared for Ac. Measured with Al alone, in other stacks: +40 mV for each 10¹⁴/cm² (Suarez-Segovia et al., IEEE Electron Device Letters), and +0.12 V for 0.56 nm of its oxide (Zheng et al., IEEE Transactions on Electron Devices, 2022).", "limits": "There is no silicon channel, gate metal or fixed charge, and the layer was put at the interface by hand. The potentials have no explicit long-range electrostatics. PET-MAD's energies favour large dipoles more than r²SCAN's do, so it probably exaggerates differences between layers. The slab's free faces can set its gap. The melt's height is fixed by an assumed volume for each oxide, which the added thickness mostly repeats.", "note": "This is one small glass. Its step scatters from glass to glass by 0.6 to 1.2 V, depending on the layer, so only the mean of many is a prediction. A state's shares are as the DFT code divides it among the atoms, and another division would give other shares.", "zero_of_the_shifts": "The blank only adds HfO₂ to HfO₂, which should shift nothing, yet its vacuum step lies 0.26 ± 0.05 V from that of the stack with no layer, for an unknown cause. So the zero of these shifts is unsure by about that much, and those from the blank were mostly more negative than the measured ones. This layer's mean shift is negative from the blank and positive from the stack with no layer, so the calculation doesn't show which way it moves a threshold.", "threshold_shift_of_all_cells_V": {"mean": -0.082, "standard_error": 0.082, "cells": 128, "mean_from_the_stack_with_no_layer": 0.183}, "r2SCAN": {"vacuum_step_hafnia_less_silica_eV": -2.985, "slab_gap_eV": 2.907, "highest_filled_state_shares": {"Si": 0.05, "O": 0.95, "Hf": 0.0, "Al": 0.0, "Ac": 0.0}, "lowest_empty_state_shares": {"Si": 0.0, "O": 0.47, "Hf": 0.41, "Al": 0.01, "Ac": 0.1}, "threshold_shift_V": 1.512, "largest_force_left_eV_per_angstrom": 0.046, "dopants": {"Ac": {"effective_coordination_number": 4.41, "oxygen_bond_angstrom": 2.473, "share_of_its_oxygens_on_Si": 0.5, "share_of_its_oxygens_on_Hf": 0.3}, "Al": {"effective_coordination_number": 3.92, "oxygen_bond_angstrom": 1.78, "share_of_its_oxygens_on_Si": 0.29, "share_of_its_oxygens_on_Hf": 0.47}}, "Si_O_Si_bridges": 44, "oxygens_on_one_Si": 9, "O_O_bonds": 0}, "structure_from_the_learned_potentials": {"cell_angstrom": [10.5, 10.5, 29.0], "elements": "Si Si O O O O O Si O O Si O O O Si O O O Si O O Si Si O O O O Si O O O O Si O Si O Si O Si O O O O O Si O Si Si Si O O Si Si O O O O O O Si O O O O O Si O Si Si O Si O O O O Hf O Hf Hf Hf O O O O O O Hf Hf Hf O O O Hf Hf Hf O O O O O Hf O O O O Hf Hf O O Hf O Hf O O O Hf Hf O O O Hf Hf O O Hf O Hf Hf O Hf O Hf O O O O O O O O O O O O Al Al O Ac O Al O Al O O O O O O O Ac Al O O Al", "tags": "00011101010000001100100100011011000111101101111110000000010110110001011022212212211211211212211211212222111122221212121212111122212211111111222211111111111111111111", "positions_angstrom": [[7.484, 8.54, 6.298], [7.099, 0.85, 6.286], [1.597, 6.34, 5.955], [6.215, 1.968, 12.183], [5.233, 6.368, 11.2], [7.983, 2.175, 10.504], [4.735, 9.194, 8.964], [1.842, 7.782, 11.32], [6.748, 2.186, 5.42], [1.412, 3.274, 12.872], [2.865, 2.581, 6.423], [6.34, 3.605, 7.53], [8.898, 7.745, 6.344], [1.711, 3.65, 5.986], [1.023, 4.974, 6.597], [5.766, 0.5, 7.186], [0.161, 7.696, 11.484], [6.798, 4.961, 12.742], [5.43, 6.338, 6.061], [4.28, 2.982, 5.782], [3.577, 4.494, 10.042], [6.027, 9.98, 8.436], [9.657, 0.68, 8.116], [2.066, 10.104, 15.178], [5.428, 6.012, 7.676], [2.886, 7.628, 7.912], [1.308, 4.886, 8.199], [3.88, 5.448, 11.324], [1.87, 6.695, 9.99], [9.919, 5.189, 6.405], [6.496, 0.263, 9.794], [9.858, 5.793, 13.007], [6.574, 5.019, 8.313], [10.076, 2.051, 8.911], [5.82, 3.424, 5.989], [10.436, 1.59, 11.522], [6.387, 1.692, 10.595], [2.082, 0.772, 12.799], [9.663, 6.417, 11.522], [6.456, 7.503, 5.632], [5.048, 2.349, 9.884], [10.191, 5.332, 10.407], [7.07, 8.876, 7.846], [8.057, 6.674, 11.255], [6.742, 5.714, 11.275], [6.683, 4.792, 9.918], [1.056, 0.462, 16.091], [2.604, 9.944, 13.546], [9.424, 1.469, 10.28], [3.097, 2.569, 8.022], [2.08, 8.963, 5.826], [1.762, 10.338, 6.656], [2.645, 7.499, 6.308], [8.332, 1.097, 7.306], [2.472, 10.2, 8.1], [7.482, 9.965, 5.486], [10.321, 6.966, 8.356], [2.588, 8.924, 10.373], [4.007, 6.961, 5.618], [0.702, 5.939, 9.262], [2.763, 6.449, 12.058], [2.395, 1.121, 5.902], [9.321, 10.441, 9.559], [2.425, 2.203, 10.588], [0.201, 0.15, 6.986], [9.241, 6.435, 7.234], [7.943, 5.784, 7.926], [1.488, 1.984, 11.908], [3.154, 8.936, 8.834], [4.18, 10.0, 13.828], [3.529, 2.885, 9.596], [5.884, 4.93, 5.334], [5.568, 4.123, 21.65], [5.571, 7.623, 21.643], [8.096, 0.629, 21.844], [10.325, 7.497, 19.481], [8.093, 7.628, 21.841], [4.312, 0.623, 23.227], [5.156, 0.637, 19.539], [9.562, 4.125, 23.239], [2.842, 7.62, 21.834], [10.428, 4.736, 15.311], [1.307, 7.574, 18.026], [0.321, 0.636, 21.646], [1.449, 4.228, 17.909], [6.244, 5.876, 19.91], [4.313, 4.121, 23.233], [7.925, 2.275, 18.269], [2.664, 9.212, 18.469], [5.602, 2.375, 23.607], [4.159, 2.417, 19.579], [0.318, 4.123, 21.656], [9.562, 7.626, 23.228], [9.894, 2.921, 15.845], [10.487, 4.008, 19.459], [3.162, 2.369, 23.662], [1.485, 9.48, 20.005], [9.424, 9.319, 19.853], [0.354, 9.378, 23.59], [6.48, 0.582, 18.011], [1.73, 9.374, 22.123], [0.32, 7.622, 21.646], [2.846, 0.626, 21.837], [3.163, 9.371, 23.648], [9.367, 2.348, 19.86], [0.051, 0.591, 19.551], [5.502, 4.036, 19.503], [9.055, 7.75, 17.876], [8.412, 5.881, 23.661], [9.565, 0.627, 23.231], [5.573, 0.633, 21.648], [1.726, 2.373, 22.136], [1.608, 5.839, 20.036], [5.601, 9.374, 23.595], [9.402, 3.584, 17.672], [6.978, 5.876, 22.132], [2.822, 2.612, 18.009], [8.093, 4.126, 21.853], [4.056, 2.605, 16.418], [3.163, 5.876, 23.659], [5.513, 7.722, 19.462], [6.98, 9.378, 22.131], [1.442, 2.209, 19.659], [8.104, 1.902, 16.255], [7.974, 9.461, 18.382], [6.685, 2.387, 19.971], [4.311, 7.62, 23.222], [1.726, 5.87, 22.135], [8.415, 9.376, 23.659], [2.459, 5.929, 18.33], [0.352, 5.878, 23.607], [6.978, 2.377, 22.138], [4.201, 9.368, 19.822], [1.045, 10.342, 17.609], [6.71, 9.373, 19.992], [6.4, 3.697, 17.663], [3.981, 4.561, 18.238], [9.524, 5.711, 19.649], [1.332, 2.068, 16.384], [3.847, 7.426, 18.317], [8.414, 2.376, 23.666], [5.602, 5.874, 23.599], [0.354, 2.373, 23.61], [2.842, 4.122, 21.85], [7.233, 2.348, 13.58], [5.261, 3.88, 16.255], [9.123, 0.599, 18.096], [5.206, 0.604, 15.498], [8.0, 6.273, 15.351], [5.392, 4.557, 13.748], [7.345, 0.676, 14.17], [8.912, 5.18, 14.337], [8.629, 3.374, 14.149], [3.605, 0.482, 17.952], [2.026, 8.618, 12.852], [7.939, 9.307, 16.161], [5.96, 3.1, 14.663], [6.548, 7.916, 17.75], [4.067, 4.456, 12.627], [1.914, 5.133, 13.952], [8.436, 0.315, 15.456], [10.148, 0.666, 15.286], [4.619, 5.172, 15.235], [7.887, 7.496, 16.528]]}, "structure_after_r2SCAN": {"cell_angstrom": [10.5, 10.5, 29.0], "elements": "Si Si O O O O O Si O O Si O O O Si O O O Si O O Si Si O O O O Si O O O O Si O Si O Si O Si O O O O O Si O Si Si Si O O Si Si O O O O O O Si O O O O O Si O Si Si O Si O O O O Hf O Hf Hf Hf O O O O O O Hf Hf Hf O O O Hf Hf Hf O O O O O Hf O O O O Hf Hf O O Hf O Hf O O O Hf Hf O O O Hf Hf O O Hf O Hf Hf O Hf O Hf O O O O O O O O O O O O Al Al O Ac O Al O Al O O O O O O O Ac Al O O Al", "tags": "00011101010000001100100100011011000111101101111110000000010110110001011022212212211211211212211211212222111122221212121212111122212211111111222211111111111111111111", "positions_angstrom": [[7.484, 8.54, 6.298], [7.099, 0.85, 6.286], [1.597, 6.34, 5.955], [6.078, 1.771, 12.12], [5.248, 6.258, 11.254], [8.019, 2.075, 10.636], [4.735, 9.194, 8.964], [1.795, 7.632, 11.256], [6.748, 2.186, 5.42], [1.47, 2.958, 13.006], [2.865, 2.581, 6.423], [6.34, 3.605, 7.53], [8.898, 7.745, 6.344], [1.711, 3.65, 5.986], [1.023, 4.974, 6.597], [5.766, 0.5, 7.186], [0.096, 7.548, 11.417], [6.813, 4.687, 12.668], [5.43, 6.338, 6.061], [4.28, 2.982, 5.782], [3.619, 4.434, 9.98], [6.027, 9.98, 8.436], [9.657, 0.68, 8.116], [2.265, 9.7, 15.019], [5.428, 6.012, 7.676], [2.886, 7.628, 7.912], [1.308, 4.886, 8.199], [3.898, 5.331, 11.3], [1.846, 6.586, 9.963], [9.919, 5.189, 6.405], [6.563, 0.21, 9.773], [9.874, 5.538, 12.92], [6.574, 5.019, 8.313], [10.076, 2.051, 8.911], [5.82, 3.424, 5.989], [10.522, 1.445, 11.495], [6.392, 1.616, 10.553], [2.183, 0.508, 12.689], [9.627, 6.262, 11.485], [6.456, 7.503, 5.632], [5.091, 2.288, 9.802], [10.12, 5.219, 10.324], [7.07, 8.876, 7.846], [8.025, 6.56, 11.31], [6.735, 5.577, 11.284], [6.689, 4.719, 9.898], [1.062, -0.122, 15.846], [2.668, 9.628, 13.347], [9.467, 1.412, 10.287], [3.097, 2.569, 8.022], [2.08, 8.963, 5.826], [1.762, 10.338, 6.656], [2.645, 7.499, 6.308], [8.332, 1.097, 7.306], [2.472, 10.2, 8.1], [7.482, 9.965, 5.486], [10.321, 6.966, 8.356], [2.559, 8.825, 10.364], [4.007, 6.961, 5.618], [0.648, 5.89, 9.24], [2.759, 6.296, 12.006], [2.395, 1.121, 5.902], [9.352, 10.411, 9.54], [2.497, 2.135, 10.604], [0.201, 0.15, 6.986], [9.241, 6.435, 7.234], [7.943, 5.784, 7.926], [1.574, 1.789, 11.903], [3.154, 8.936, 8.834], [4.248, 9.512, 13.469], [3.564, 2.831, 9.573], [5.884, 4.93, 5.334], [5.488, 3.409, 21.323], [5.491, 6.91, 21.317], [8.016, -0.084, 21.518], [10.304, 6.854, 19.104], [8.013, 6.914, 21.514], [4.232, -0.09, 22.901], [5.116, -0.049, 19.209], [9.482, 3.412, 22.912], [2.762, 6.906, 21.508], [10.363, 4.276, 15.152], [1.286, 6.893, 17.628], [0.241, -0.078, 21.319], [1.43, 3.556, 17.627], [6.221, 5.189, 19.618], [4.233, 3.408, 22.906], [7.92, 1.635, 17.931], [2.652, 8.532, 18.143], [5.522, 1.662, 23.28], [4.135, 1.734, 19.314], [0.237, 3.41, 21.33], [9.482, 6.913, 22.901], [9.934, 2.41, 15.517], [10.454, 3.344, 19.132], [3.082, 1.656, 23.335], [1.43, 8.724, 19.671], [9.372, 8.651, 19.538], [0.273, 8.664, 23.264], [6.455, -0.075, 17.694], [1.65, 8.66, 21.796], [0.24, 6.908, 21.319], [2.766, -0.087, 21.51], [3.083, 8.658, 23.322], [9.33, 1.678, 19.54], [0.011, -0.085, 19.22], [5.476, 3.339, 19.21], [9.034, 7.137, 17.518], [8.332, 5.168, 23.334], [9.485, -0.086, 22.904], [5.492, -0.08, 21.321], [1.646, 1.66, 21.809], [1.6, 5.192, 19.708], [5.521, 8.661, 23.268], [9.382, 2.962, 17.38], [6.898, 5.162, 21.806], [2.812, 1.951, 17.738], [8.013, 3.413, 21.526], [4.073, 1.986, 16.2], [3.083, 5.163, 23.332], [5.483, 7.026, 19.126], [6.9, 8.664, 21.804], [1.402, 1.534, 19.409], [8.173, 1.288, 15.927], [7.934, 8.826, 18.063], [6.658, 1.677, 19.664], [4.23, 6.907, 22.896], [1.645, 5.157, 21.808], [8.334, 8.663, 23.332], [2.425, 5.256, 17.987], [0.272, 5.164, 23.28], [6.898, 1.664, 21.811], [4.164, 8.668, 19.504], [1.015, 9.686, 17.335], [6.665, 8.678, 19.674], [6.401, 3.052, 17.409], [3.95, 3.894, 18.003], [9.52, 5.068, 19.328], [1.273, 1.465, 16.2], [3.822, 6.742, 17.995], [8.334, 1.662, 23.34], [5.521, 5.161, 23.273], [0.274, 1.66, 23.283], [2.762, 3.409, 21.523], [7.25, 1.916, 13.408], [5.226, 3.314, 16.058], [9.093, -0.062, 17.786], [5.267, 0.03, 15.19], [7.851, 5.642, 15.11], [5.406, 4.173, 13.636], [7.398, 0.198, 13.821], [8.884, 4.696, 14.088], [8.674, 2.898, 13.873], [3.572, -0.174, 17.694], [1.887, 8.364, 12.792], [7.888, 8.73, 15.819], [6.017, 2.696, 14.521], [6.512, 7.28, 17.432], [4.059, 4.273, 12.547], [1.913, 4.97, 13.885], [8.482, -0.288, 15.075], [10.206, -0.016, 14.967], [4.562, 4.672, 15.158], [7.823, 6.921, 16.195]]}, "run_times": ["melt and quench of 2 cells with the learned potential PET-MAD, 64 runs (164 atoms): 2,962 to 7,570 s each on 4 vCPUs (AMD EPYC).", "r²SCAN relaxation, 128 runs (164 atoms): 256 to 1,338 s each on 16 vCPUs (AMD EPYC, Intel Xeon).", "HSE06 single point, 4 runs (164 atoms): 573 to 1,251 s each on 16 vCPUs (AMD EPYC, Intel Xeon)."]}